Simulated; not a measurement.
{"fragment": "ScBr2", "formula": "ScBr2", "face": "Al₃Sc(111)", "about": "Part of a network of reactions for the thermal atomic layer deposition of Al3Sc on itself. The slab was cut from the crystal at rev-vdW-DF2's lattice (a = 4.094 Å), and is 7.3 Å thick, with its lowest 50% of atoms held and Al and Sc outermost. In rev-vdW-DF2 it had the lowest surface energy of 9 endings of 5 low-index faces that aren't polar, each in its smallest cell, at chemical potentials midway between those of the film's equilibria with its two neighbouring solids. In rev-vdW-DF2's tests of this slab with Cl, CO and an adatom, a finer k-mesh than the energies' moved an energy of adsorption by up to 0.03 eV (2.3%), a wider cell (where the site was the same) by 0.04 eV (2.8%), and more held layers by 0.11 eV (7.6%), where the percentages are of those energies' mean size.", "method": "Plane-wave PAW DFT. rev-vdW-DF2 made the structures and vibrations, from starts that learned potentials proposed, and r²SCAN+rVV10, optB88-vdW and RPBE are single points on those structures. optB88-vdW is close kin to rev-vdW-DF2, so their agreement shows little, and RPBE has no dispersion, so it binds large fragments too weakly. A star marks what is adsorbed. Each fragment is alone in its cell on a clean face, where a film that grows is crowded and rough. Energies are electronic, with no zero-point energy unless they say so. The slab is Al48Sc16, with its lowest 32 atoms held, in a cell of 1.16 nm² by 25 Å, with a dipole correction. Its k-mesh is 2×2 shifted for structures and 3×3 shifted for energies, which are extrapolated from a Gaussian smearing of 0.2 eV. Each energy had a search for lower electronic states. rev-vdW-DF2's also tested for a magnet, and the other methods have spin only where it found one. Free molecules and solids were relaxed in rev-vdW-DF2 too, in cells and meshes of their own, and each method has one cutoff for them and the slab. Atoms count as bonded within 1.22 times the sum of their covalent radii plus 0.1 Å, and hollows of different stacking aren't told apart. Wavenumbers are with the slab held still, so by the reduced mass the stretch of a bond to one of its atoms is too low, by up to about half where that atom is much the lighter.", "search": "The learned potential PET-MAD relaxed 112 starts, which were made by docking it at random sites. It then tried 64 changes to the lowest. Another learned potential relaxed 144 more starts. DFT relaxed 4 of the proposed structures.", "known_errors": ["Against 9 binding energies of H, O and small molecules on Ru, Rh and Ir, derived from measurements, the mean absolute error was 0.33 eV (29% of the mean size) in rev-vdW-DF2, 0.49 (43%) in r²SCAN+rVV10, 0.33 (29%) in optB88-vdW and 0.29 (25%) in RPBE. In rev-vdW-DF2, all of them were too strong. RPBE's error is mostly that of NH₃ and two alkanes, which it binds too weakly or not at all. In rev-vdW-DF2, 7 differences between them of over 0.2 eV (0.61 on average) were 25% off, and 100% had the right sign. So rev-vdW-DF2 missed our pass mark (0.2 eV and 25%, with differences under 50% off and 85% right in sign). Trends between faces are barely tested. No measured case had a halogen, a precursor or a large ligand, or was on Mo or a compound.", "In all 26 whole reactions that were checked against tabulated enthalpies (of metal halides, carbonyls and RuO₄), all four methods put the way from the gaseous precursor to the film too far uphill, by a mean 1.6 to 1.9 eV a molecule (47% to 57% of the mean size). Their spread doesn't show this error, and how it's shared among the steps is unknown.", "A random 75 early fragments were searched again, about three times as hard and from another seed. In rev-vdW-DF2 that found a state over 0.1 eV lower (3% of a mean formation energy) in 6 of them, by at most 0.8 eV. The larger ones among them had had about 50 to 65 starts on PET-MAD, where later ones have 112."], "formation_energy_eV": {"reaction": "Sc(solid) + 2 HBr(g) → ScBr2* + H2(g)", "rev-vdW-DF2": -5.06, "r²SCAN+rVV10": -5.39, "optB88-vdW": -5.24, "RPBE": -4.35, "range": "1.04 eV, 21% of their mean size (0.33 eV without RPBE)", "signs": "agree"}, "in_rev-vdW-DF2": {"bonded": "Sc to 3 Al and 2 Sc; Br to 1 Sc (×2)", "bonds_to_the_slab_Å": {"Sc1–Al(s)": [2.71, 2.9, 2.9], "Sc1–Sc(s)": [3.64, 3.65], "Br2–Sc(s)": [2.8], "Br3–Sc(s)": [2.8]}, "own_bonds_Å": {"Sc1–Br2": 2.59, "Sc1–Br3": 2.59}, "bader_charge_e": -0.01, "bader_charges_e": {"Sc1": 1.38, "Br2": -0.69, "Br3": -0.69}, "work_function_eV": {"clean": 4.43, "with_it": 4.4}, "d_band_centre_of_the_bonded_atoms_when_clean_eV": 1.95, "largest_move_of_a_slab_atom_Å": 0.32, "wavenumbers_cm-1": "36 39 58 86 92 98 179 237 256", "poses_and_their_eV_above_it_on_the_structures_mesh": [["Sc to 3 Al and 2 Sc; Br to 1 Sc (×2)", 0.0], ["Sc to 3 Al and 2 Sc; Br to 1 Sc (×2)", 0.03]], "structure_Å": "Sc1 0.00 0.00 1.97; Br2 2.25 -0.99 2.78; Br3 -2.25 -1.01 2.78; Sc(s) 2.83 -1.29 0.06; Sc(s) -2.83 -1.29 0.05; Al(s) 0.00 -1.49 -0.30; Al(s) -1.51 1.29 -0.14; Al(s) 1.51 1.29 -0.14"}, "run_times": ["a search for a fragment's poses with the learned potential PET-MAD (67 atoms): 240 s on 16 vCPUs (Intel Xeon).", "relaxations with a learned potential, and not DFT (67 atoms): 5 s on one shared H100.", "rev-vdW-DF2 relaxation of a slab, 5 runs (64 to 67 atoms): 17 to 126 s each on 16 vCPUs (AMD EPYC).", "rev-vdW-DF2 single point on a slab, with a search for lower electronic states, 3 runs (64 to 67 atoms): 14 to 198 s each on 16 vCPUs (AMD EPYC).", "r²SCAN+rVV10 single point on a slab, with a search for lower electronic states, 2 runs (64 to 67 atoms): 59 to 87 s each on 16 vCPUs (AMD EPYC).", "optB88-vdW single point on a slab, with a search for lower electronic states, 2 runs (64 to 67 atoms): 23 to 42 s each on 16 vCPUs (AMD EPYC).", "RPBE single point on a slab, with a search for lower electronic states, 2 runs (64 to 67 atoms): 12 to 24 s each on 16 vCPUs (AMD EPYC).", "rev-vdW-DF2 force constants of an adsorbate by finite differences in the DFT code (67 atoms): 164 s on 16 vCPUs (AMD EPYC)."]}